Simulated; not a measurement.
{"formula": "CdH10C8O12", "space_group": "P-1", "property": "band gap", "method": {"name": "HSE06, without phonons or spin–orbit coupling, but for the values that name the coupling", "program": "dft"}, "notes": ["Coordinates of k are in the reciprocal axes of the conventional cell."], "structure": {"cell": {"a": 5.068, "b": 7.421, "c": 8.93, "alpha": 65.31, "beta": 77.41, "gamma": 75.08}, "sites": [["Cd", "1a", 0, 0, 0], ["H", "1b", 0, 0, 0.5], ["H", "1g", 0, 0.5, 0.5], ["H", "2i", 0.0888, 0.3935, 0.8634], ["H", "2i", 0.1863, 0.3035, 0.0394], ["H", "2i", 0.2453, 0.8157, 0.2889], ["H", "2i", 0.4709, 0.7629, 0.1517], ["C", "2i", 0.3211, 0.3138, 0.2885], ["C", "2i", 0.3662, 0.3311, 0.4389], ["C", "2i", 0.3688, 0.8002, 0.5623], ["C", "2i", 0.4095, 0.8242, 0.709], ["O", "2i", 0.1342, 0.3759, 0.1996], ["O", "2i", 0.1994, 0.2734, 0.9392], ["O", "2i", 0.1818, 0.8765, 0.4659], ["O", "2i", 0.228, 0.4145, 0.5365], ["O", "2i", 0.2723, 0.7822, 0.191], ["O", "2i", 0.2849, 0.9287, 0.7892]], "relaxed_in": "r²SCAN+rVV10", "starting_structure": "a measured one from the Crystallography Open Database"}, "values": {"band_gap_eV": 4.1, "gap_type": "direct", "valence_top_at": "zone-boundary point k = (0.5, 0, 0)", "conduction_bottom_at": "zone-boundary point k = (0.5, 0, 0)", "least_direct_gap_eV": 4.1, "band_gap_with_spin_orbit_eV": 4.1}, "ground_state": {"method": "r²SCAN+rVV10", "program": "dft", "energy_above_hull_meV_per_atom": 201, "band_gap_eV": 3.04, "magnetic_order": "none"}, "notes_on_the_results": {"notes": ["The conduction bands are as low at the zone-boundary point k = (0.5, 0, 0.5), to within 0.01 eV.", "Spin–orbit coupling doesn't change the gap in r²SCAN on this structure, and so is taken not to change HSE06's.", "The remaining notes are on the crystal's structure and ground state.", "Its volume ends 6% smaller than in the measured structure from which it began. The calculation leaves out thermal and zero-point expansion."], "on_the_method": {"known_error": "In our tests on crystals other than halides to which it gave 4 to 6 eV, HSE06 missed 14 measured band gaps by 0.4 eV on average, nearly always too narrow, and 28 edges of absorption by as much, either way."}}, "run_times": {"this_property": ["HSE06 single point with band energies (31 atoms, 24 k-points, bands at 6 k-points): 26 s on 16 vCPUs (AMD EPYC).", "r²SCAN single point, 2 runs (31 atoms): 8 s (36 k-points) and 19 s (150 k-points) on 16 vCPUs.", "r²SCAN single point with band energies, 2 runs (31 atoms, 36 k-points): 11 s (bands at 44 k-points) and 16 s (bands at 101 k-points) on 16 vCPUs (AMD EPYC).", "r²SCAN+SOC single point with band energies (31 atoms, 36 k-points, with a search for the band edges over many further k-points): 34 s on 16 vCPUs (AMD EPYC).", "Together these used 30 vCPU-minutes.", "Of these, the runs added for a study of the band edges with spin–orbit coupling (methods run: r²SCAN, r²SCAN+SOC) used 23 vCPU-minutes.", "A calculation may also rest on runs that weren't added for it."]}}